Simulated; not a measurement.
{"formula": "LaMg3Rh", "space_group": "P2_1/m", "property": "surface energy and work function", "of": {"face": "(0 1 0)", "terminations": ["2 Mg, with LaMgRh at 1.51 Å beneath it as cut", "LaMgRh, with 2 Mg at 1.51 Å beneath it as cut"]}, "method": {"name": "r²SCAN on a slab", "program": "dft", "known_error": "In our r²SCAN tests, work functions were 0.2 eV too low on average and up to 0.7 (37 faces of 16 crystals), and five elements' mean surface energies within 21% of measurement; compounds' are untested."}, "notes": ["The surface stress is rough: in our test on one face of a metal, it went from 0.8 to 1.9 N/m with the mesh and the thickness.", "The cut breaks 15.5 Mg–Mg (2.97 to 3.52 Å), 12.9 La–Mg (3.33 to 3.64 Å), 5.2 La–Rh (3.27 Å), 5.2 Mg–Rh (2.74 to 2.84 Å) and 2.6 La–La (3.60 Å) bonds per nm², for the two new faces together.", "The slab's two sides differ, so its energy and stress are their means, and any pair of numbers is in the order of the terminations.", "The slab is bare and stoichiometric. A learned potential (PET-OMat) chose its cut and starting positions, from which r²SCAN relaxed it, with its middle held. A reconstruction may have been missed, and no other thickness was tried."], "structure": {"cell": {"a": 5.503, "b": 6.034, "c": 7.374, "beta": 107.66}, "sites": [["La", "2e", 0.0893, 0.25, 0.4037], ["Mg", "2e", 0.0336, 0.25, 0.8868], ["Mg", "4f", 0.4801, 0.5036, 0.2028], ["Rh", "2e", 0.6733, 0.25, 0.5218]], "relaxed_in": "r²SCAN", "starting_structure": "a calculated one from the Alexandria database", "slab": {"atoms": 30, "thickness_A": 18.1, "surface_cell": {"a": 5.5, "b": 7.37, "gamma": 72.3}}}, "values": {"mean_surface_energy_J_per_m2": 0.89, "work_function_eV": [3.45, 2.91], "mean_tensile_surface_stress_averaged_over_directions_N_per_m": 0.5, "outer_atoms_move_out_from_slab_middle_A": [{"Mg": {"least": -0.1, "greatest": 0.12}}, {"La": -0.03, "Mg": -0.14, "Rh": -0.46}]}, "ground_state": {"method": "r²SCAN", "program": "dft", "energy_above_hull_meV_per_atom": 24, "magnetic_order": "none"}, "notes_on_the_results": {"notes": ["Another cut of this face gives 0.87 J/m²."]}, "run_times": {"this_property": ["The learned potential PET-OMat, first guess at the structure, which DFT may not use (10 atoms): 13 s on 4 vCPUs (Intel Xeon).", "The learned potential PET-OMat, screening and relaxations of candidate slabs, 3 runs (at most 112 atoms): from 41 s (1 face) to 5.2 min (13 faces) on 16 vCPUs, summing to 6.9 min.", "r²SCAN relaxation in a fixed cell (20 atoms, 42 k-points, cell with vacuum, 5 steps): 2.8 min on 4 vCPUs (AMD EPYC 7R43).", "r²SCAN relaxation in a fixed cell, 3 runs (cell with vacuum): from 55 s (30 atoms, 35 k-points, 6 steps) to 4.1 min (60 atoms, 20 k-points, 7 steps) on 16 vCPUs, summing to 6.2 min.", "r²SCAN single point, 7 runs: from 17 s (20 atoms, 90 k-points, cell with vacuum) to 2.3 min (30 atoms, 80 k-points, cell with vacuum) on 16 vCPUs, summing to 5.8 min.", "r²SCAN single point (10 atoms, 900 k-points): 1.8 min on 4 vCPUs (Intel Xeon Platinum 8124M).", "Together these used 5.3 vCPU-hours.", "These runs were for 4 cuts of its faces together."]}}